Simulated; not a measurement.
{"formula": "Ac4NiGa3O12", "space_group": "I4/mmm", "property": "Bader charges", "method": {"name": "r²SCAN+U (U = 2.4 eV on Ni), with Bader's analysis of the density", "program": "our DFT code", "known_error": "In our tests on over 100 crystals, our DFT code's and VASP's mean charges of an element differed by 0.01 e in the median, and by about 0.3 e at most, in perchlorates, where our DFT code's match a calculation with all the electrons."}, "notes": ["Sites are numbered by element in the order of the structure's list, and are given only where an element's atoms differ by 0.05 e or more.", "A Bader charge is not an oxidation state: in a salt it's usually smaller, and in an alloy it also counts how the atoms share the space.", "Our own script averages the atoms' charges, and gives any maximum of the density on a bond between two like atoms of a non-metal or metalloid to those atoms.", "The values leave out spin–orbit coupling.", "The remaining notes are on the crystal's structure and ground state.", "In our tests on oxides, the gap in r²SCAN with a U missed measured ones by 0.5 eV on average, and was about as often too wide as too narrow.", "r²SCAN+U can choose the wrong magnetic order, or give one to a crystal that really has none.", "With a U, an order of the d orbitals can distort a crystal far more than it really does."], "structure": {"cell": {"a": 7.905, "c": 7.801}, "sites": [["Ni", "2a", 0, 0, 0], ["Ga", "2b", 0, 0, 0.5], ["Ga", "4c", 0, 0.5, 0], ["Ac", "8f", 0.25, 0.25, 0.25], ["O", "4d", 0, 0.5, 0.25], ["O", "4e", 0, 0, 0.2417], ["O", "8i", 0.2537, 0, 0], ["O", "8j", 0.2535, 0.5, 0]], "relaxed_in": "r²SCAN+U (U = 2.4 eV on Ni)", "starting_structure": "a calculated one from the Alexandria database"}, "values": {"mean_charges_e": {"Ni": 1.46, "Ga": 2.0, "Ac": 2.29, "O": -1.38}, "charges_of_unlike_sites_e": {"O1": -1.42, "O2": -1.3, "O3": -1.37, "O4": -1.42}, "mean_basin_volumes_Å3": {"Ni": 7.2, "Ga": 6.5, "Ac": 19.6, "O": 11.5}}, "ground_state": {"method": "r²SCAN+U", "program": "our DFT code", "energy_above_hull_meV_per_atom": 19, "magnetic_order": "antiferromagnetic"}, "notes_on_the_results": {"notes": ["The remaining notes are on the crystal's structure and ground state.", "The crystal's relaxation began in space group Im-3m with 20 atoms in the primitive cell, and didn't keep that symmetry."]}, "run_times": {"this_property": ["Our DFT code, r²SCAN+U single point with Bader charges (40 atoms, 5×5×5 k-mesh, spin-polarised): 2.4 min on 16 vCPUs (Intel Xeon)."]}}